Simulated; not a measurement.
{"formula": "C10H10Br6CuN2", "space_group": "P-1", "property": "Bader charges", "method": {"name": "r²SCAN+rVV10, with Bader's analysis of the density", "program": "our DFT code", "known_error": "In our tests on over 100 crystals, our DFT code's and VASP's mean charges of an element differed by 0.01 e in the median, and by about 0.3 e at most, in perchlorates, where our DFT code's match a calculation with all the electrons."}, "notes": ["Sites are numbered by element in the order of the structure's list, and are given only where an element's atoms differ by 0.05 e or more.", "A Bader charge is not an oxidation state: in a salt it's usually smaller, and in an alloy it also counts how the atoms share the space.", "Our own script averages the atoms' charges, and gives any maximum of the density on a bond between two like atoms of a non-metal or metalloid to those atoms.", "The remaining notes are on the crystal's structure and ground state.", "r²SCAN binds monovalent Cu in halides too weakly against divalent Cu and the metal, by 0.3 to 0.5 eV for each Cu atom in our tests against measurement. So it makes the real CuCl, CuBr and CuI unstable, and halides with less Cu too stable.", "Without a U, the gap in r²SCAN+rVV10 of a compound with moments on an open d shell can be several times too narrow.", "r²SCAN+rVV10 can choose the wrong magnetic order, or give one to a crystal that really has none."], "caution": "The crystal's structure or ground state is in some doubt; see the notes after the results.", "values": {"mean_charges_e": {"N": -1.36, "H": 0.22, "Cu": 0.79, "C": 0.21, "Br": -0.39}, "charges_of_unlike_sites_e": {"H1": 0.49, "H2": 0.16, "H3": 0.13, "H4": 0.16, "H5": 0.16, "H6": 0.5, "H7": 0.15, "H8": 0.13, "H9": 0.16, "H10": 0.14, "C1": 0.47, "C2": 0.05, "C3": 0.55, "C4": 0.47, "C5": -0.05, "C6": 0.03, "C7": 0.01, "C8": -0.04, "C9": 0.03, "C10": 0.56, "Br1": -0.59, "Br2": -0.57, "Br3": 0.0, "Br4": -0.57, "Br5": 0.0, "Br6": -0.58}, "mean_basin_volumes_Å3": {"N": 13.5, "H": 5.3, "Cu": 14.5, "C": 10.2, "Br": 38.0}}, "structure": {"cell": {"a": 6.5, "b": 8.492, "c": 15.915, "alpha": 89.82, "beta": 89.52, "gamma": 78.11}, "sites": [["N", "2i", 0.0946, 0.3559, 0.1323], ["N", "2i", 0.3994, 0.641, 0.5994], ["H", "2i", 0.0179, 0.5395, 0.8649], ["H", "2i", 0.0896, 0.7662, 0.7966], ["H", "2i", 0.181, 0.9754, 0.1967], ["H", "2i", 0.1932, 0.5974, 0.5086], ["H", "2i", 0.2802, 0.4742, 0.0596], ["H", "2i", 0.3314, 0.5776, 0.6433], ["H", "2i", 0.3398, 0.1312, 0.5622], ["H", "2i", 0.359, 0.7437, 0.3976], ["H", "2i", 0.3941, 0.3131, 0.3108], ["H", "2i", 0.483, 0.0265, 0.8823], ["Cu", "2i", 0.1975, 0.2826, 0.7585], ["C", "2i", 0.0591, 0.2229, 0.1707], ["C", "2i", 0.21, 0.083, 0.1663], ["C", "2i", 0.2698, 0.3606, 0.0883], ["C", "2i", 0.3242, 0.6544, 0.5208], ["C", "2i", 0.3461, 0.209, 0.4333], ["C", "2i", 0.3958, 0.0819, 0.122], ["C", "2i", 0.4149, 0.1951, 0.5159], ["C", "2i", 0.4236, 0.2221, 0.0825], ["C", "2i", 0.4171, 0.7356, 0.4614], ["C", "2i", 0.4406, 0.294, 0.3756], ["Br", "2i", 0.0214, 0.4228, 0.6406], ["Br", "2i", 0.0904, 0.2477, 0.9], ["Br", "2i", 0.1286, 0.1116, 0.3961], ["Br", "2i", 0.2526, 0.0133, 0.7104], ["Br", "2i", 0.3344, 0.7741, 0.9825], ["Br", "2i", 0.4226, 0.4645, 0.788]], "relaxed_in": "r²SCAN+rVV10", "starting_structure": "a measured one from the Crystallography Open Database"}, "ground_state": {"method": "r²SCAN+rVV10", "program": "our DFT code", "energy_above_hull_meV_per_atom": 204, "magnetic_order": "ferromagnetic", "kind_of_order_is_decided_in_this_method": false}, "notes_on_the_results": {"notes": ["The remaining notes are on the crystal's structure and ground state.", "The magnetic order is undecided, since the lowest states are too close to rank with confidence.", "The gap depends on the order: in r²SCAN+rVV10 and on the same k-points, another state, with opposed spins and no net moment, has a gap that is 0.05 eV wider."]}, "run_times": {"this_property": ["Our DFT code, r²SCAN+rVV10 single point with Bader charges (58 atoms, 48 k-points, spin-polarised): 3.9 min on 16 vCPUs (Intel Xeon)."]}}